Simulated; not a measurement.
{"formula": "YAgAuZn", "space_group": "F-43m", "property": "relaxed structure and formation energy", "method": {"name": "r²SCAN", "program": "dft", "known_error": "On alloys and other crystals with few anions or none in our tests, it missed measured formation enthalpies by 0.05 eV per atom and volumes by 1.5% on average. Its competing phases and elements may have used any of our builds. Put on one zero, their energies agreed within 0.13 meV per atom in nine of ten, but about one magnetic run in fifty ended in another state."}, "notes": ["A learned potential took the relaxation's first steps, and DFT finished it. No distortion of lower symmetry was looked for, except any that an order of spins or orbitals brings, so the crystal may be unstable against one.", "The values with spin–orbit coupling rest on a further run, with no atom moved. All the others leave it out.", "The hull is built from a list of measured and predicted phases of these elements, in the same method. Most of those were relaxed by a learned potential and then loosely by DFT, which in a few left the potential's cell as it was.", "In our tests the cohesive energies of 22 transition metals missed by 0.4 eV per atom on average, and a compound carries its elements' errors in proportion.", "The states at the Fermi level are averaged over about 0.1 eV.", "The formation energy is relative to hcp Y (ferromagnetic in r²SCAN, unlike the real metal; the moments lower that metal by about 40 meV per Y atom), fcc Ag, fcc Au and hcp Zn.", "Our list of phases has no other structure of this formula, so none was compared."], "structure": {"cell": {"a": 6.775}, "sites": [["Y", "4a", 0, 0, 0], ["Ag", "4b", 0.5, 0.5, 0.5], ["Au", "4c", 0.25, 0.25, 0.25], ["Zn", "4d", 0.75, 0.75, 0.75]], "relaxed_in": "r²SCAN", "before_relaxation": {"source": "a calculated one from the Open Quantum Materials Database", "space_group": "F-43m", "cell": {"a": 6.84}, "sites": [["Y", "4a", 0, 0, 0], ["Ag", "4b", 0.5, 0.5, 0.5], ["Au", "4c", 0.25, 0.25, 0.25], ["Zn", "4d", 0.75, 0.75, 0.75]]}}, "values": {"formation_energy_eV_per_atom": -0.433, "energy_above_hull_meV_per_atom": 129, "cohesive_energy_eV_per_atom": 3.4, "band_gap_eV": 0.0, "states_at_fermi_level_per_eV_per_atom": 0.63, "unenhanced_sommerfeld_coefficient_mJ_per_K2_per_mol_of_atoms": 1.49, "density_g_per_cm3": 9.81, "volume_Å3_per_atom": 19.44, "magnetic_order": "none", "formation_energy_with_spin_orbit_eV_per_atom": -0.441, "band_gap_with_spin_orbit_eV": 0.0, "states_at_fermi_level_with_spin_orbit_per_eV_per_atom": 0.59, "dimensions_of_bonding": 3, "is_polar": false, "nearest_neighbours_Å": {"Ag–Au": 2.93, "Y–Au": 2.93, "Y–Zn": 2.93}, "neighbours": {"Y": "4 Zn at 2.93 Å, 4 Au at 2.93 Å and 6 Ag at 3.39 Å", "Ag": "4 Au at 2.93 Å, 4 Zn at 2.93 Å and 6 Y at 3.39 Å", "Au": "4 Y at 2.93 Å, 4 Ag at 2.93 Å and 6 Zn at 3.39 Å", "Zn": "4 Y at 2.93 Å, 4 Ag at 2.93 Å and 6 Au at 3.39 Å"}, "lowest_mixture_of_other_formulas": [{"formula": "YAuZn", "space_group": "Pnma", "share_of_atoms": 0.75, "formation_energy_eV_per_atom": -0.749, "structure_is_by_analogy": true}, {"formula": "Ag", "share_of_atoms": 0.25}], "energy_above_that_mixture_meV_per_atom": 129}, "notes_on_the_results": {"notes": ["No lower state came from starting with parallel or opposed spins."]}, "run_times": {"relaxation_and_ground_state": ["The learned potential PET-MAD, first guess at the structure, which DFT may not use (4 atoms): 14 s on 4 vCPUs (AMD EPYC).", "r²SCAN single point, 8 runs: from 5 s (4 atoms, 432 k-points, light settings) to 28 s (8 atoms, 256 k-points, spin-polarised, light settings) on 4 vCPUs (Intel Xeon), summing to 1.7 min.", "r²SCAN relaxation, 2 runs (4 atoms, 4 steps): 12 s (8×8×8 k-mesh) and 20 s (14×14×14 k-mesh) on 4 vCPUs (Intel Xeon).", "r²SCAN single point with band energies (4 atoms, 8×8×8 k-mesh, bands at 108 k-points): 15 s on 4 vCPUs (Intel Xeon).", "r²SCAN single point with density of states (4 atoms, 12×12×12 k-mesh): 16 s on 4 vCPUs (Intel Xeon).", "r²SCAN+SOC single point with density of states (4 atoms, 12×12×12 k-mesh): 14 s on 16 vCPUs (Intel Xeon).", "Together these used 16 vCPU-minutes."]}}